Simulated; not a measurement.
{"formula": "GdCdTiSbO7", "space_group": "Imma", "property": "altermagnetism and spin splitting", "method": {"name": "r²SCAN", "program": "dft", "known_error": "Its classing of a given order agreed with a second analysis for all 137 antiferromagnets in our tests, and r²SCAN overstated the largest splitting by 40% in the one metal that we set against photoemission (Yang et al., arXiv:2405.12575)."}, "notes": ["These values belong to the calculated collinear order, which may well not be the real one, and another order would have others.", "The remaining notes are on the crystal's structure and ground state.", "In a wide-gap oxide of Ti, V, Nb, Ta, Mo or W, the gap in r²SCAN is typically 0 to 15% below the measured edge of absorption, by our tests.", "r²SCAN can choose the wrong magnetic order, or give one to a crystal that really has none."], "caution": "Some of these results are doubtful; see the notes after them.", "values": {"is_altermagnet": true, "largest_spin_moment_within_a_sphere_μB": 6.84, "wave_type": "d", "mean_splitting_in_the_top_1_eV_of_filled_states_eV": 0.019, "mean_splitting_in_the_bottom_1_eV_of_empty_states_eV": 0.006, "largest_splitting_in_those_filled_states_eV": 0.177, "is_clearly_below_other_sorts_of_order": false, "best_other_order_less_best_altermagnet_meV_per_magnetic_atom": 0.0}, "structure": {"cell": {"a": 7.156, "b": 7.381, "c": 10.197}, "sites": [["Gd", "4a", 0, 0, 0], ["Cd", "4c", 0.25, 0.25, 0.25], ["Ti", "4d", 0.25, 0.25, 0.75], ["Sb", "4b", 0, 0, 0.5], ["O", "4e", 0, 0.25, 0.1266], ["O", "4e", 0, 0.25, 0.4222], ["O", "4e", 0, 0.25, 0.8234], ["O", "16j", 0.203, 0.0567, 0.6223]], "relaxed_in": "r²SCAN", "starting_structure": "a calculated one from the Materials Project"}, "ground_state": {"method": "r²SCAN", "program": "dft", "energy_above_hull_meV_per_atom": 0, "magnetic_order": "antiferromagnetic"}, "notes_on_the_results": {"notes": ["In the calculated order, spins are opposed in all of the Gd–Gd pairs at 3.69 Å. The real crystal's pattern can be another.", "It is an altermagnet, of d-wave type. No translation or inversion takes one spin's atoms to the other's, but a twofold rotation does. So the two spins' bands are split, with a sign that changes across two surfaces through Γ. Of the orders that were searched, the best that isn't an altermagnet lies within 0.5 meV per Gd of it, which is too close to rank. That compares the best order of each sort on the structure and k-points of the search's rougher runs, and so leaves out what each gains by relaxing. An order that alternates from cell to cell is no altermagnet. For each of the 4 distinct ways to double the cell, the one that is most like this order was also run, with no atom moved from this order's own relaxed structure. The lowest of those, which alternates across the (001) planes, lies within 0.5 meV per Gd of it, which is too close to rank. The energy that is given for the best other order counts the lowest of the doubled cells too.", "The splittings leave out spin–orbit coupling, and are between each band and the same band of the other spin at its k-point. A mean splitting is over a mesh of 251 k-points that is skewed to keep off the planes where symmetry allows no splitting. The largest splitting found in the top 1 eV of the filled states is 0.18 eV, between −0.90 and −0.73 eV from the valence top, at a point near k = (0.04, 0.46, 0.44). Bands are paired in order of energy, which understates a splitting where they cross. Here k is in the reciprocal axes of the conventional cell."]}, "run_times": {"this_property": ["r²SCAN single point with band energies (22 atoms, 144 k-points, bands at 125 k-points, spin-polarised): 33 s on 16 vCPUs (Intel Xeon).", "r²SCAN single point, 5 runs (spin-polarised): from 22 s (22 atoms, 4×4×4 k-mesh) to 54 s (44 atoms, 32 k-points) on 16 vCPUs (Intel Xeon), summing to 3.2 min.", "Together these used 60 vCPU-minutes."]}}